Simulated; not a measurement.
{"formula": "C28H46Ni", "space_group": "P-1", "property": "band gap", "method": {"name": "HSE06, without phonons or spin–orbit coupling", "program": "dft", "known_error": "In our tests on 44 magnetic insulators of 3d metals, HSE06 missed the measured gap, mostly an edge of absorption, by 0.7 eV on average, and was usually too wide."}, "notes": ["The least direct gap is taken within one spin.", "HSE06 can open a false gap in a magnetic chalcogenide, pnictide or intermetallic compound of V, Cr, Fe, Co or Ni that is really a metal, or make a real gap far too wide: in one of our tests three times the measured one.", "Excitations within a partly filled d shell can absorb light far below this gap.", "Coordinates of k are in the reciprocal axes of the conventional cell.", "The remaining notes are on the crystal's structure and ground state.", "r²SCAN+rVV10 can choose the wrong magnetic order, or give one to a crystal that really has none."], "caution": "The crystal's structure or ground state is in some doubt; see the notes after the results.", "structure": {"cell": {"a": 8.406, "b": 8.885, "c": 9.076, "alpha": 82.93, "beta": 81.56, "gamma": 61.96}, "sites": [["Ni", "1a", 0, 0, 0], ["C", "2i", 0.0415, 0.2135, 0.2582], ["C", "2i", 0.0576, 0.6101, 0.6771], ["C", "2i", 0.0752, 0.8062, 0.8409], ["C", "2i", 0.1139, 0.7263, 0.9869], ["C", "2i", 0.1814, 0.8946, 0.8007], ["C", "2i", 0.193, 0.9899, 0.6542], ["C", "2i", 0.2258, 0.1862, 0.1795], ["C", "2i", 0.247, 0.1285, 0.6691], ["C", "2i", 0.2442, 0.7627, 0.0377], ["C", "2i", 0.2847, 0.867, 0.9218], ["C", "2i", 0.2988, 0.5563, 0.2634], ["C", "2i", 0.3186, 0.7104, 0.1874], ["C", "2i", 0.328, 0.8654, 0.5396], ["C", "2i", 0.4835, 0.3263, 0.8248], ["H", "2i", 0.0225, 0.4027, 0.4006], ["H", "2i", 0.0549, 0.6493, 0.0483], ["H", "2i", 0.0647, 0.1173, 0.3516], ["H", "2i", 0.0588, 0.0516, 0.6127], ["H", "2i", 0.0816, 0.51, 0.7668], ["H", "2i", 0.1583, 0.2145, 0.7551], ["H", "2i", 0.1891, 0.5871, 0.6184], ["H", "2i", 0.2102, 0.2793, 0.0847], ["H", "2i", 0.1573, 0.582, 0.2841], ["H", "2i", 0.2417, 0.2039, 0.5635], ["H", "2i", 0.2402, 0.8178, 0.2594], ["H", "2i", 0.3025, 0.0586, 0.1379], ["H", "2i", 0.3053, 0.2024, 0.2556], ["H", "2i", 0.2878, 0.7698, 0.5201], ["H", "2i", 0.3399, 0.933, 0.4329], ["H", "2i", 0.3857, 0.072, 0.699], ["H", "2i", 0.3554, 0.5209, 0.3708], ["H", "2i", 0.3773, 0.9188, 0.925], ["H", "2i", 0.3727, 0.4464, 0.1945], ["H", "2i", 0.3972, 0.4389, 0.8884], ["H", "2i", 0.462, 0.7982, 0.58], ["H", "2i", 0.4376, 0.3512, 0.7137], ["H", "2i", 0.463, 0.2192, 0.8792]], "relaxed_in": "r²SCAN+rVV10", "starting_structure": "a measured one from the Crystallography Open Database"}, "values": {"band_gap_eV": 3.09, "gap_type": "between opposite spins", "valence_top_at": "zone-boundary point k = (0.5, 0, 0)", "conduction_bottom_at": "zone-boundary point k = (0.5, 0.5, 0.5)", "least_direct_gap_eV": 4.25, "least_direct_gap_at": "Γ"}, "ground_state": {"method": "r²SCAN+rVV10", "program": "dft", "energy_above_hull_meV_per_atom": 85, "band_gap_eV": 1.56, "magnetic_order": "ferromagnetic", "kind_of_order_is_decided_in_this_method": false}, "notes_on_the_results": {"notes": ["The valence top is in the majority spin, and the conduction bottom in the other.", "The remaining notes are on the crystal's structure and ground state.", "Its volume ends 7% smaller than in the measured structure from which it began. The calculation leaves out thermal and zero-point expansion.", "The magnetic order is undecided, since the lowest states are too close to rank with confidence. The spins lie 8.4 Å or more apart and hardly couple, so they would be paramagnetic at all but the lowest temperatures.", "The gap depends on the order: in r²SCAN+rVV10 and on the same k-points, another state, with opposed spins and no net moment, has a gap that is 0.08 eV wider."]}, "run_times": {"this_property": ["HSE06 single point with band energies (75 atoms, 18 k-points, bands at 7 k-points, spin-polarised): 2.1 min on 32 vCPUs (Intel Xeon)."]}}